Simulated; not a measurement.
{"formula": "GaNb(PO4)2(SO4)", "space_group": "Cc", "property": "elastic stiffness", "method": {"name": "r²SCAN, from the stresses under small strains with the atoms relaxed, at 0 K", "program": "dft", "known_error": "In our tests of r²SCAN on semiconductors and insulators without moments, the bulk modulus was typically 6% from the measured one (167 crystals), and the shear modulus 4%, mostly too high (57)."}, "notes": ["The remaining notes are on the crystal's structure and ground state.", "In a wide-gap oxide of Ti, V, Nb, Ta, Mo or W, the gap in r²SCAN is typically 0 to 15% below the measured edge of absorption, by our tests."], "caution": "Some of these results are doubtful; see the notes after them.", "values": {"bulk_modulus_GPa": null, "shear_modulus_GPa": null, "young_modulus_GPa": null, "poisson_ratio": null, "elastically_stable": null, "elastic_constants_GPa": null, "density_g_per_cm3": 3.23}, "structure": {"cell": {"a": 14.793, "b": 8.553, "c": 8.835, "beta": 124.46}, "sites": [["Ga", "4a", -0.0067, 0.2482, -0.0013], ["Nb", "4a", 0.2157, 0.2589, 0.644], ["P", "4a", 0.0944, 0.4709, 0.8119], ["P", "4a", 0.4637, 0.4081, 0.8041], ["S", "4a", 0.2527, 0.1081, 0.3243], ["O", "4a", 0.0393, 0.3662, 0.8701], ["O", "4a", 0.0178, 0.4278, 0.1504], ["O", "4a", 0.0705, 0.1703, 0.4668], ["O", "4a", 0.1493, 0.1725, 0.1762], ["O", "4a", 0.1833, 0.427, 0.4768], ["O", "4a", 0.1658, 0.3689, 0.7686], ["O", "4a", 0.2692, 0.1291, 0.5046], ["O", "4a", 0.2532, 0.0656, 0.8017], ["O", "4a", 0.3413, 0.1763, 0.32], ["O", "4a", 0.3668, 0.3268, 0.7998], ["O", "4a", 0.4642, 0.4202, 0.3368], ["O", "4a", 0.4488, 0.3765, 0.6237]], "relaxed_in": "r²SCAN", "starting_structure": "a calculated one from the Materials Project"}, "ground_state": {"method": "r²SCAN", "program": "dft", "energy_above_hull_meV_per_atom": 23, "magnetic_order": "none"}, "notes_on_the_results": {"notes": ["A strain of about 1% moves atoms by up to 0.33 Å, too far for the stresses to be taken as linear in it, so there are no reliable elastic constants. The crystal is very soft along that motion, or unstable. Atoms of the site O4, counting that element's sites in the structure's order, move furthest, one of them roughly along [1−20], under the strain ε₅ = +1.5%, ε₆ = −1.5% (x along a and y in the plane of a and b).", "A linear fit to the stresses all the same gives, in GPa, C₁₁ = 129, C₁₂ = 29.4, C₁₃ = 42.3, C₂₂ = 120, C₂₃ = 55.8, C₃₃ = 64.1, C₄₄ = 44.0, C₅₅ = 47.5, C₆₆ = 46.4, C₁₅ = 0.8, C₂₅ = −4.6, C₃₅ = −13.7, C₄₆ = −2.1 (atoms relaxed under strains of about 1%, x along a and y in the plane of a and b). Hill's mean of those gives a bulk modulus of 59.8 GPa and a shear modulus of 34.2 GPa. These numbers may be far off, and don't count as results."]}, "run_times": {"this_property": ["r²SCAN relaxation in a fixed cell for the elastic constants, 8 runs (34 atoms, 48 k-points): from 39 s (6 steps) to 2.1 min (12 steps) on 16 vCPUs (AMD EPYC), summing to 11 min."]}}